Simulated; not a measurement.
{"formula": "InSnF4", "space_group": "P-1", "property": "relaxed structure and formation energy", "method": {"name": "r²SCAN", "program": "dft", "known_error": "On oxides and halides in our tests, it missed measured formation enthalpies by 0.07 eV per atom and volumes by 1% on average. Its competing phases and elements may have used any of our builds. Put on one zero, their energies agreed within 0.13 meV per atom in nine of ten, but about one magnetic run in fifty ended in another state."}, "notes": ["A learned potential took the relaxation's first steps, and DFT finished it. No distortion of lower symmetry was looked for, except any that an order of spins or orbitals brings, so the crystal may be unstable against one.", "The values with spin–orbit coupling rest on a further run, with no atom moved. All the others leave it out.", "The hull is built from a list of measured and predicted phases of these elements, in the same method. Most of those were relaxed by a learned potential and then loosely by DFT, which in a few left the potential's cell as it was.", "A label such as Sn1 counts that element's sites, in the structure's order.", "Our list of phases has no other structure of this formula, so none was compared.", "The gap of a halide in r²SCAN is typically 25 to 35% too narrow, by our tests."], "structure": {"cell": {"a": 5.456, "b": 6.202, "c": 7.318, "alpha": 108.04, "beta": 109.9, "gamma": 89.62}, "sites": [["In", "2i", 0.2447, 0.7127, 0.499], ["Sn", "1a", 0, 0, 0], ["Sn", "1e", 0.5, 0.5, 0], ["F", "2i", 0.023, 0.9467, 0.7265], ["F", "2i", 0.1803, 0.4693, 0.6807], ["F", "2i", 0.1921, 0.3083, 0.0917], ["F", "2i", 0.3374, 0.8709, 0.0871]], "relaxed_in": "r²SCAN", "before_relaxation": {"source": "a calculated one from the Alexandria database", "space_group": "P-1", "cell": {"a": 5.677, "b": 6.141, "c": 7.621, "alpha": 106.49, "beta": 111.64, "gamma": 90.99}, "sites": [["In", "2i", 0.2393, 0.7255, 0.5014], ["Sn", "1a", 0, 0, 0], ["Sn", "1e", 0.5, 0.5, 0], ["F", "2i", 0.0364, 0.9639, 0.7425], ["F", "2i", 0.1931, 0.4601, 0.6812], ["F", "2i", 0.2152, 0.3113, 0.1111], ["F", "2i", 0.3207, 0.8549, 0.0959]]}}, "values": {"formation_energy_eV_per_atom": -2.332, "energy_above_hull_meV_per_atom": 139, "cohesive_energy_eV_per_atom": 3.86, "band_gap_eV": 2.31, "gap_is_direct": false, "least_direct_gap_eV": 2.65, "density_g_per_cm3": 4.67, "volume_Å3_per_atom": 18.33, "magnetic_order": "none", "formation_energy_with_spin_orbit_eV_per_atom": -2.324, "band_gap_with_spin_orbit_eV": 2.3, "least_direct_gap_with_spin_orbit_eV": 2.64, "dimensions_of_bonding": 3, "is_polar": false, "nearest_neighbours_Å": {"Sn–F": 1.97, "In–F": 2.33}, "neighbours": {"In": "3 F (1 at 2.33, 1 at 2.40 and 1 at 2.49 Å) [distorted InF₃ trigonal pyramid]", "Sn1": "6 F (2 at 1.97, 2 at 1.98 and 2 at 1.99 Å) [SnF₆ octahedron]", "Sn2": "6 F (2 at 2.34 and 4 at 2.44 Å) [SnF₆ octahedron, angles 80 to 100°]", "F1": "1 Sn at 1.97 Å and 1 In at 2.49 Å (Sn–F–In 140°)", "F2": "2 In at 2.33 and 2.40 Å and 1 Sn at 2.34 Å", "F3 and F4": "2 Sn (1 at 1.98 to 1.99 and 1 at 2.44 Å) (137 to 138° apart)"}, "shortest_distances_of_other_pairs_Å": {"In–In": 3.77}, "lowest_mixture_of_other_formulas": [{"formula": "InF3", "space_group": "R-3c", "share_of_atoms": 0.667, "formation_energy_eV_per_atom": -2.804, "structure_is_from": "the Materials Project"}, {"formula": "SnF2", "space_group": "Pbcn", "share_of_atoms": 0.25, "formation_energy_eV_per_atom": -2.406, "structure_is_from": "our own calculations"}, {"formula": "Sn", "share_of_atoms": 0.083}], "energy_above_that_mixture_meV_per_atom": 139}, "notes_on_the_results": {"notes": ["Through its 3 F, In shares an edge with 1 In, and corners with 3 Sn. Through its 6 F, Sn1 shares corners with 2 In and 4 Sn (Sn–F–Sn 137 to 138°). Through its 6 F, Sn2 shares corners with 4 In and 4 Sn (Sn–F–Sn 137 to 138°).", "The formation energy is relative to tetragonal In, grey Sn and F₂ molecules.", "The SnF₂ in the mixture lies 4 meV per atom below a measured form, which is in space group C2/c (COD 1523455).", "No moments survive from a start with parallel spins.", "The band gap is indirect, from the zone-boundary point k = (0, 0, 0.5) to a point near k = (0.39, 0.06, 0.21). The least direct gap lies at a point near k = (0.2, 0.09, 0.2). Here k is in the reciprocal axes of the conventional cell."]}, "run_times": {"relaxation_and_ground_state": ["The learned potential PET-MAD, first guess at the structure, which DFT may not use (12 atoms): 12 s on 4 vCPUs (Intel Xeon).", "r²SCAN single point, 2 runs (12 atoms): 6 s (36 k-points) and 16 s (48 k-points, spin-polarised) on 4 vCPUs (AMD EPYC).", "r²SCAN relaxation, 2 runs (12 atoms): 11 s (48 k-points, 11 steps) and 11 s (180 k-points, 2 steps) on 16 vCPUs (AMD EPYC).", "r²SCAN single point with band energies, 2 runs (12 atoms, 48 k-points): 7 s (bands at 74 k-points) and 8 s (bands at 190 k-points) on 16 vCPUs (AMD EPYC).", "r²SCAN single point with band energies (12 atoms, 48 k-points, bands at 30 k-points): 10 s on 4 vCPUs (AMD EPYC).", "r²SCAN+SOC single point with band energies (12 atoms, 36 k-points, bands at 15 k-points): 11 s on 16 vCPUs (AMD EPYC).", "Together these used 16 vCPU-minutes."]}}